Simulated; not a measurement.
{"formula": "MgNb3Se6", "space_group": "P6_322", "property": "electric field gradients and quadrupole couplings", "method": {"name": "r²SCAN", "program": "dft", "known_error": "In our tests on 74 crystals, 83 quadrupole couplings of various elements lay typically 10% from the measured ones, and within 25% four times in five, though small ones can be far off."}, "notes": ["The gradients are for atoms at rest. Vzz is the tensor's principal value of largest size. A coupling is the size of eQVzz/h, for the isotope's tabulated quadrupole moment Q (Stone, IAEA, INDC(NDS)-0833, 2021). A site's number counts its element's sites in the structure's order."], "caution": "Some of these results are doubtful; see the notes after them.", "values": {"sites": {"Mg": {"Vzz_1e21_V_per_m2": -0.64, "asymmetry": 0.0, "isotope": "25Mg", "quadrupole_coupling_size_MHz": 3.1, "highest_NQR_line_MHz": 0.929}, "Nb1": {"Vzz_1e21_V_per_m2": -4.35, "asymmetry": 0.0, "Vzz_axis": "along c", "isotope": "93Nb", "quadrupole_coupling_size_MHz": 33.6, "highest_NQR_line_MHz": 5.61}, "Nb2": {"Vzz_1e21_V_per_m2": -4.35, "asymmetry": 0.0, "Vzz_axis": "along c", "isotope": "93Nb", "quadrupole_coupling_size_MHz": 33.7, "highest_NQR_line_MHz": 5.61}, "Se": {"Vzz_1e21_V_per_m2": -4.67, "asymmetry": 0.83}}}, "structure": {"cell": {"a": 6.068, "c": 13.485}, "sites": [["Mg", "2c", "1/3", "2/3", 0.25], ["Nb", "2a", 0, 0, 0], ["Nb", "4f", "1/3", "2/3", 0.5003], ["Se", "12i", 0.0043, 0.3333, 0.8772]], "relaxed_in": "r²SCAN", "starting_structure": "a guess, made by putting other elements into another crystal's structure, and relaxing or resizing it with learned potentials"}, "ground_state": {"method": "r²SCAN", "program": "dft", "energy_above_hull_meV_per_atom": 0, "magnetic_order": "none"}, "notes_on_the_results": {"notes": ["By Löwdin's projections, Nb1's d orbitals hold 4.20 electrons, and dxy + dx²−y² − (dxz + dyz)/2 − dz² is +0.02, with z along the axis of Vzz; Nb2's d orbitals hold 4.20 electrons, and dxy + dx²−y² − (dxz + dyz)/2 − dz² is −0.02, with z along the axis of Vzz. These counts move charge from anions to cations, so they compare only between sites with like neighbours, and to about 0.03 electron. A positive imbalance makes Vzz more positive, but uneven p orbitals, which aren't counted, often outweigh it.", "At Mg and Se, a coarser mesh of k-points may change the gradient by up to a quarter, or by 0.04 × 10²¹ V/m² where it is small.", "Where the asymmetry is near 1, Vzz's sign and axis say little."]}, "run_times": {"this_property": ["r²SCAN single point with electric field gradients, 2 runs (20 atoms): 28 s (256 k-points) and 42 s (605 k-points) on 16 vCPUs (Intel Xeon).", "r²SCAN single point (20 atoms, 256 k-points): 65 s on 16 vCPUs (Intel Xeon).", "Together these used 36 vCPU-minutes."]}}